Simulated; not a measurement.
{"formula": "PbZrO3", "space_group": "Pbam", "property": "point defect", "of": {"defect": "Pb on Zr's site"}, "method": {"name": "r²SCAN supercell at one k-point, searched from several starting structures in PBEsol, relaxed in VASP, given its energies by single points in our DFT code, corrected for its size, and set against HSE06's band edges, with VASP's changes of energy in a larger supercell of 160 atoms", "program": "VASP 6.6.1 for the supercells' structures, with our DFT code for their energies, our DFT code for the band edges and the permittivity, and pydefect 0.10.1 for the correction", "known_error": "This sort of defect wasn't checked systematically, but donors' levels deeper than 0.1 eV were 0.4 eV from measured ones on average, and anion vacancies' 0.6 eV; formation energies were 0.5 eV off for Schottky and Frenkel pairs, nearly all in halides, and a like calculation of neutral oxygen vacancies was 0.8 eV off; those tests had no larger supercell. All those tests but the oxygen vacancies' had VASP's energies for the supercells, and not our DFT code's. The cells weren't relaxed again in our DFT code, which would usually change the energies only slightly. A capture's relaxation and emission peak are more sensitive to that."}, "notes": ["Charges from +2 to −4 were calculated, in a supercell of 80 atoms whose images lie 10.1 Å apart. There, at one mean-value k-point, away from Γ, VASP relaxed 65 defect structures with PBEsol, and then, with r²SCAN, the best at each charge that the defect held. A relaxation stops, often at its first step in the second functional, once it is predicted to gain under 4 meV more in the first or 8 meV in the second, and that gain is counted. One that runs out of steps may have up to 50 meV left. The size correction (after Kumagai and Oba) uses a static permittivity of 45 to 153 by axis.", "The remaining notes are on the crystal's structure and ground state.", "The gap in r²SCAN is typically 20 to 30% too narrow, by our tests.", "With spin–orbit coupling a gap in r²SCAN is usually too narrow, so it needn't be nearer the real one than the gap without."], "caution": "Some of these results are doubtful; see the notes after them.", "structure": {"cell": {"a": 5.917, "b": 11.825, "c": 8.221}, "sites": [["Pb", "4g", 0.2027, 0.1302, 0], ["Pb", "4h", 0.1936, 0.1243, 0.5], ["Zr", "8i", 0.2397, 0.3762, 0.2504], ["O", "4e", 0, 0, 0.2964], ["O", "4f", 0, 0.5, 0.269], ["O", "4g", 0.1987, 0.9031, 0], ["O", "4h", 0.2233, 0.8444, 0.5], ["O", "8i", 0.0328, 0.2383, 0.2205]], "relaxed_in": "r²SCAN", "starting_structure": "a measured one from the Crystallography Open Database"}, "values": {"host_band_gap_eV": 3.86, "stable_charges": [0, -2], "transition_levels": [{"charges": "0/-2", "above_valence_band_eV": 2.01, "below_conduction_band_eV": 1.85}], "formation_energy_with_fermi_level_at_valence_band_top_eV": {"0": 0.65, "-1": 3.06, "-2": 4.67, "-3": 8.64, "-4": 12.46}, "formation_energy_with_fermi_level_in_mid_gap_eV": 0.65, "growth_for_these_energies": {"favours_the_defect": "most", "chemical_potentials_from_elements_at_0_K_eV": {"Pb": -1.4, "Zr": -9.03}, "in_equilibrium_with": ["the phases into which the crystal would decompose, in its place", "O₂ gas at 1000 K and 1 bar", "solid PbO from the Materials Project", "solid ZrO₂ from the Materials Project"]}, "opposite_growth": {"chemical_potentials_from_elements_at_0_K_eV": {"Pb": 0.0, "Zr": -6.24}, "in_equilibrium_with": ["the phases into which the crystal would decompose, in its place", "elemental Pb", "solid PbO from the Materials Project", "solid ZrO₂ from the Materials Project"], "adds_to_formation_energy_eV": 1.4}, "capture_of_a_carrier": {"charge_before": -1, "captures": "electron", "zero_phonon_line_eV": 2.24, "relaxation_energy_eV": 1.03, "mean_phonon_energy_meV": 62, "huang_rhys_factor": 16.4, "classical_barrier_to_nonradiative_capture_eV": 0.36, "emission_peak_if_radiative_eV": 1.22, "emission_width_at_300_K_eV": 0.65}}, "ground_state": {"method": "r²SCAN", "program": "our DFT code", "energy_above_hull_meV_per_atom": 34, "magnetic_order": "none"}, "notes_on_the_results": {"notes": ["Aligned by the mean electrostatic potential, HSE06's valence-band top lies 0.44 eV below r²SCAN's, and its conduction-band bottom 0.14 eV above r²SCAN's, whose gap is 3.27 eV with the supercell's settings. These values leave out spin–orbit coupling, which narrows the ground state's gap by 0.29 eV. Unless it is said below, a deep level stays put while those edges move, so its depth changes by that edge's shift.", "The formation energies and levels are from single points in our DFT code with r²SCAN, at the same k-point, on the structures that VASP relaxed: the perfect cell's and the defect's at charges of +2, +1, 0, −1, −2, −3 and −4, and also as the trapped hole distorts it. The elements' energies are our DFT code's too, as the chemical potentials are. The structures, the spins, the orbitals that decide which states count, the changes in the larger supercell and the relaxation that follows a capture are VASP's. So are r²SCAN's own gap and band edges above, and the energy by which the perfect crystal traps a carrier, which therefore compares only roughly with the energies here.", "With r²SCAN, VASP also relaxed the states that are stable or nearly so in a larger supercell, of 160 atoms whose images lie 14.4 Å apart, and corrected them likewise. That changed their energies by +0.02 eV at +1 with the hole trapped, −0.01 eV at 0, −0.08 eV at −1, −0.19 eV at −2, −0.18 eV at −3 and +0.17 eV at −4. The results include those changes, while the structures, the relaxation that follows a capture and any other state's energy are the first cell's. Counting from the valence-band top, the first cell alone gave (+1/0) at 0.36 eV; (0/−2) at 2.10 eV; (−2/−4) at 3.71 eV. Not all of that is settled.", "The level (0/−2) takes more than one electron at once (negative U), and there the charge −1 lies 0.39 eV higher.", "At a charge of 0, it has 6 O at 2.12 to 2.22 Å, where Zr had 6 O at 2.04 to 2.21 Å. At a charge of −2, it has 6 O at 2.39 to 2.52 Å, where Zr had 6 O at 2.04 to 2.21 Å, and lies 0.3 Å off the site, and 2 O atoms have moved 0.6 to 0.7 Å away from the defect's site. At a charge of +1 the defect has the localised hole. 28% of its orbital is on one Pb, with 48% in all on three O nearby. The Pb's 4 bonds to O, of 2.50 to 2.61 Å, shorten by between 0.16 and 0.22 Å. The Pb moves 0.20 Å relative to those neighbours.", "At a charge of −4 it or the atoms near it can rearrange, but the best such structure that was found misses being stable by 0.08 eV where it comes nearest: it has 6 O at 2.38 to 2.50 Å, where Zr had 6 O at 2.04 to 2.21 Å, and lies 0.3 Å off the site, and 2 O atoms have moved 0.7 to 0.9 Å off their sites.", "These energies put the crystal 34 meV per atom above its competing phases of other formulas, so it is taken as level with them, which narrows the chemical potentials' range or fixes them.", "At a charge of −1 the defect can capture an electron from the conduction-band bottom, which frees 2.24 eV. The atoms then move, by 3.6 amu^½ Å in mass-weighted distance, and give 1.03 eV to phonons, so the emission peaks at 1.22 eV. Of that relaxation, 0.27 eV is the correction for the cell's size, mostly for the ions' polarisation beyond it. The motion and its forces are only those within the cell. By the forces that set off that motion, the phonons' mean energy is 62 meV, and so the Huang–Rhys factor is 16. That makes the band 0.60 eV wide at half its height in the cold, and 0.65 eV at 300 K. The two states' parabolas cross 0.36 eV up, which is the classical barrier to capture without light. Any error in HSE06's gap passes into these energies. This capture is at the level (−1/−2), 1.61 eV above the valence-band top and 2.24 eV below the conduction-band bottom. That isn't among the levels above, since the state at a charge of −1 misses being stable by 0.39 eV where it comes nearest. In that state, with one unpaired electron and 71% of the atoms' spin on one Pb and three O, it has 6 O at 2.25 to 2.38 Å, where Zr had 6 O at 2.04 to 2.21 Å. Stiff modes rule the phonons' mean energy, so the Huang–Rhys factor is a lower bound. In our tests in GaN, this method's emission peaks were 0.15 to 0.9 eV too low.", "At a charge of −4 at least one starting structure didn't settle, or rearranged the whole cell, and is left out.", "A hole traps itself beside it by 0.33 eV, and in the perfect crystal by perhaps 0.29 eV, both by VASP, so the defect hardly binds it, and the energy and levels at a charge of +1 aren't counted.", "These numbers aren't settled, and are only for information. With the Fermi level at the valence-band top, the formation energy came out at 1.12 eV at a charge of +2 and 0.33 eV at +1. A localised carrier's energy is from an orbital of the distorted cell without it, and moves with its band edge from r²SCAN to HSE06. Counted from the valence-band top, the runs put the level (+1/0) at 0.32 eV.", "O₂ is taken as no richer than at 1000 K and 1 bar, and all else is at 0 K. With the Fermi level less than 1.52 eV below the conduction-band bottom its energy is below zero, so it would form until it had pushed the Fermi level back.", "In GaN, two holes that spread as far over their neighbours as this one still came out about 0.2 eV too deep in the larger supercell. An electron that might trap itself beside it wasn't sought. Only the nearest neighbours are listed, so longer bonds may be left out. In such a compound of Pb, HSE06's gap may be too wide as well as too narrow, and the levels' depths err with it. The edges' error also passes into the formation energies of charged states, and of those with a shallow or localised carrier.", "The remaining notes are on the crystal's structure and ground state.", "The ground state's band edges weren't searched for again with spin–orbit coupling, so its gap with that may be too wide."]}, "run_times": {"this_property": ["Our DFT code, r²SCAN single point, 10 runs: from 17 s (40 atoms, 16 k-points) to 2.4 min (80 atoms, 1 k-point, spin-polarised, charged cell) on 4 vCPUs, summing to 8.7 min.", "Our DFT code, HSE06 single point with band energies (40 atoms, 18 k-points, bands at 5 k-points): 3.3 min on 32 vCPUs (AMD EPYC).", "Our DFT code, r²SCAN single point with band energies (40 atoms, 32 k-points, bands at 4 k-points): 9 s on 16 vCPUs (AMD EPYC).", "Our DFT code, r²SCAN single point with band energies (40 atoms, 32 k-points, bands at 12 k-points): 2.7 min on 4 vCPUs (Intel Xeon).", "Our DFT code, r²SCAN DFPT Γ-point phonons, permittivity and Born charges with their ground state (40 atoms, 16 k-points, further k-points of its own for the field's response): 2.6 min on 16 vCPUs (AMD EPYC).", "Our DFT code, r²SCAN DFPT Γ-point phonons with their ground state (40 atoms, 72 k-points): 5.9 min on 16 vCPUs (AMD EPYC).", "pydefect, finite-size charge corrections, 82 runs: 2 to 7 s each on 4 vCPUs (AMD EPYC), summing to 4.0 min.", "Its runs, timed or not, include those on the perfect crystal, and any on an element, but not those behind its hull of competing phases."]}}